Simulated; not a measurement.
{"material": "V on ZnTe(001)", "family": "semiconductors under one contact", "design": {"semiconductor": "ZnTe", "face": "(001)", "contact": "V"}, "name": "V on ZnTe(001)", "semiconductor": "ZnTe", "semiconductor_face": "(001)", "contact": "V", "contact_structure": "bcc", "contact_space_group": "Im-3m", "spin": "none, so any magnetic order is left out", "terminating_element": null, "segregated_element": null, "method": "Periodic cells of alternating semiconductor and contact, each with two interfaces and its own orientation of the contact, which takes the strain. The learned potential PET-MAD chose each cell's endings and arrangement. Our DFT code then relaxed all but the semiconductor's middle in r²SCAN (PAW, 480 eV). A barrier joins r²SCAN's Fermi level to the bulk's HSE06 band edges through the electrostatic potential in that middle, with spin–orbit coupling in the valence edge. It and the interface energy are means of the cell's two interfaces. The interface energy is against the bulk semiconductor and the strained contact, whose strain energy is the learned potential's, at the chemical potentials given, which are in the middle of any range that is left free, and against the pure element for any added atoms. That with no reservoir has each cell at the potentials that favour it least, of those that the two crystals allow. A relaxation has settled once its forces are under 0.12 eV/Å and the next step promises under 0.03 eV, or once they are under 0.35 eV/Å and two steps have gained under 0.03 eV.", "check_against_measurements": {"summary": "The calculated electron barriers were compared with 84 published values, for cleanly laid metals and a few silicides on 16 semiconductors, and their difference between two semiconductors under one contact was 0.42 eV off (root mean square), or 0.38 eV without two partly finished cases. Diamond, SiC, GaN and ZnO were then set aside, as their barriers had been 0.6 to 1.2 eV off in separate checks of changing the contact, and on the other eleven it was 0.30 eV off, against 0.58 eV for predicting none, with barriers that were 0.16 eV too low on average, and nearly 0.4 eV on ZnS, ZnTe and CdTe. The difference between two contacts on one III–V crystal was worse than predicting none, and so was that between two nitrides or other such compounds on Si or Ge. On Ge, counting a later comparison, six of the seven contacts that were calculated under 0.35 eV measure 0.49 to 0.60. The ordered alloys, InAs, GaSb, AlSb, AlP, BP, BAs, BeTe, CdSe, the polar faces of CdS, compound contacts on any of these but Si and Ge, hole barriers, interface energies and the effect of changing the face are unchecked.", "properties": {"electron barrier": {"bar": "missed, with an error in a change of 0.42 eV, against a bar of 0.40 and 1.50 for predicting no change, once two partly finished cases are counted", "least_change_taken_as_resolved": "0.45 eV"}}, "failed": {"a barrier's change between two contacts on one III–V crystal": "an error in a change of 0.22 eV, against a bar of 0.40 and 0.17 for predicting no change", "a barrier's change between two nitrides or other such compounds on Si or Ge": "an error in a change of 0.36 eV, against a bar of 0.40 and 0.26 for predicting no change"}}, "notes": ["every interface is clean and at 0 K; the search lets the outer 3 to 4 Å of each crystal mix, which for a reactive metal can take up most or all of the contact, as that may be only 11 Å thick", "the search is short and can miss the lowest arrangement, and the barriers have no image lowering or band bending", "the k-mesh is shifted to leave out the zone's centre, so states at a band's very edge aren't sampled; a negative barrier means that the Fermi level lies in the band, and its size is rough", "VASP supplied the band edges' small steps from the k-mesh to the true extrema, and the spin–orbit shift"], "caution": "Some of these results are doubtful; see the notes after them.", "electron_barrier_eV": 1.31, "hole_barrier_eV": 0.65, "hse06_band_gap_eV": 1.96, "interface_energy_J_per_m2": 0.76, "interface_energy_with_no_reservoir_J_per_m2": 1.17, "values_are": "means over the cells", "cells_without_a_result": 0, "barrier_standard_error_eV": 0.07, "barrier_standard_error_is": "from the 0.14 eV by which such a contact's cells usually scatter", "chemical_potentials_against_the_elements_eV": {"Zn": -0.57, "Te": -0.57, "V": 0.0}, "cells": [{"contact_face": "(100)", "contact_strains_percent": [2.5, 2.5], "area_angstrom2": 37.4, "formula": "Te18V38Zn14", "electron_barrier_eV": 1.31, "hole_barrier_eV": 0.64, "interface_energy_J_per_m2": 0.51, "k_mesh": [4, 4, 1], "largest_force_eV_per_angstrom": 0.119, "relaxation_settled": true, "thickest_mixed_layer_angstrom": 0.0, "contact_atoms": 38, "contact_atoms_over_3.6_angstrom_from_the_semiconductors": 24, "structure_from_the_learned_potential": {"lattice_angstrom": [[4.324, 4.324, 0.0], [-4.324, 4.324, 0.0], [4.305, 0.034, 38.792]], "species": ["V", "V", "V", "V", "V", "V", "V", "V", "V", "V", "V", "V", "V", "Te", "Te", "Zn", "Te", "Te", "Zn", "Zn", "Te", "Te", "Zn", "Zn", "Te", "Te", "Zn", "Zn", "Te", "Te", "Zn", "Zn", "Te", "Te", "Zn", "Zn", "Te", "Te", "Zn", "Zn", "Te", "Te", "Zn", "Te", "Te", "V", "V", "V", "V", "V", "V", "V", "V", "V", "V", "V", "V", "V", "V", "V", "V", "V", "V", "V", "V", "V", "V", "V", "V", "V"], "cartesian_positions_angstrom": [[2.164, 6.444, -17.208], [-0.009, 8.616, -17.196], [0.014, 4.292, -17.197], [-2.16, 6.462, -17.189], [0.008, 2.134, -15.728], [-0.002, 6.457, -15.727], [-2.157, 4.306, -15.73], [2.166, 4.293, -15.698], [2.167, 6.481, -14.371], [0.008, 8.62, -14.33], [0.005, 4.295, -14.328], [-2.158, 6.462, -14.285], [2.168, 4.32, -12.876], [-0.042, 2.134, -12.692], [0.051, 6.459, -12.695], [-2.166, 6.426, -10.836], [2.165, 4.496, -9.966], [-2.159, 4.075, -9.941], [-4.272, 4.334, -8.41], [-0.046, 4.336, -8.411], [0.012, 2.169, -6.877], [-0.011, 6.492, -6.877], [2.162, 6.486, -5.35], [2.162, 2.162, -5.35], [-2.162, 4.324, -3.822], [2.162, 4.324, -3.822], [4.324, 4.324, -2.293], [0.0, 4.324, -2.293], [0.0, 2.162, -0.764], [0.0, 6.486, -0.764], [2.162, 6.486, 0.764], [2.162, 2.162, 0.764], [-2.162, 4.324, 2.293], [2.162, 4.324, 2.293], [4.324, 4.324, 3.822], [0.0, 4.324, 3.822], [0.0, 2.162, 5.35], [0.0, 6.486, 5.35], [2.165, 6.534, 6.882], [2.166, 2.108, 6.88], [-2.418, 4.322, 8.414], [2.321, 4.32, 8.435], [-0.072, 4.315, 9.327], [-0.024, 6.535, 11.175], [-0.021, 2.103, 11.177], [2.154, 4.324, 11.349], [-0.015, 4.32, 12.757], [2.138, 2.158, 12.812], [2.138, 6.49, 12.811], [4.324, 4.321, 12.867], [2.138, 4.319, 14.181], [-2.173, 4.32, 14.211], [-0.02, 6.475, 14.212], [-0.021, 2.163, 14.214], [-0.011, 4.317, 15.67], [2.141, 6.467, 15.68], [2.141, 2.166, 15.682], [4.294, 4.317, 15.696], [2.139, 4.317, 17.166], [-0.02, 6.477, 17.183], [-0.02, 2.158, 17.183], [-2.179, 4.317, 17.173], [-0.02, 4.319, 18.639], [2.143, 2.157, 18.639], [2.143, 6.48, 18.639], [4.305, 4.319, 18.639], [-2.18, 4.32, 20.112], [-0.019, 2.16, 20.094], [-0.016, 6.483, 20.094], [2.144, 4.323, 20.104]]}, "structure_relaxed_in_r2scan": {"lattice_angstrom": [[4.324, 4.324, 0.0], [-4.324, 4.324, 0.0], [4.382, 0.366, 38.479]], "species": ["V", "V", "V", "V", "V", "V", "V", "V", "V", "V", "V", "V", "V", "Te", "Te", "Zn", "Te", "Te", "Zn", "Zn", "Te", "Te", "Zn", "Zn", "Te", "Te", "Zn", "Zn", "Te", "Te", "Zn", "Zn", "Te", "Te", "Zn", "Zn", "Te", "Te", "Zn", "Zn", "Te", "Te", "Zn", "Te", "Te", "V", "V", "V", "V", "V", "V", "V", "V", "V", "V", "V", "V", "V", "V", "V", "V", "V", "V", "V", "V", "V", "V", "V", "V", "V"], "cartesian_positions_angstrom": [[2.129, 6.49, -17.13], [-0.024, 8.649, -17.091], [-0.042, 4.321, -17.119], [-2.194, 6.472, -17.081], [0.006, 2.199, -15.689], [-0.008, 6.528, -15.681], [-2.164, 4.385, -15.685], [2.162, 4.36, -15.733], [2.182, 6.541, -14.402], [0.04, 8.681, -14.316], [0.009, 4.356, -14.336], [-2.142, 6.494, -14.243], [2.185, 4.377, -12.813], [-0.059, 2.212, -12.653], [0.1, 6.522, -12.653], [-2.146, 6.369, -10.961], [2.173, 4.429, -9.977], [-2.154, 4.076, -9.931], [-4.253, 4.338, -8.403], [-0.054, 4.339, -8.404], [0.009, 2.168, -6.876], [-0.004, 6.492, -6.876], [2.162, 6.486, -5.35], [2.162, 2.162, -5.35], [-2.162, 4.324, -3.822], [2.162, 4.324, -3.822], [4.324, 4.324, -2.293], [0.0, 4.324, -2.293], [0.0, 2.162, -0.764], [0.0, 6.486, -0.764], [2.162, 6.486, 0.764], [2.162, 2.162, 0.764], [-2.162, 4.324, 2.293], [2.162, 4.324, 2.293], [4.324, 4.324, 3.822], [0.0, 4.324, 3.822], [0.0, 2.162, 5.35], [0.0, 6.486, 5.35], [2.169, 6.545, 6.887], [2.169, 2.102, 6.889], [-2.424, 4.322, 8.419], [2.255, 4.325, 8.479], [-0.133, 4.326, 9.448], [0.006, 6.555, 11.163], [0.032, 2.088, 11.163], [2.195, 4.321, 11.33], [-0.018, 4.316, 12.763], [2.173, 2.154, 12.865], [2.171, 6.497, 12.822], [4.36, 4.319, 12.903], [2.164, 4.239, 14.247], [-2.133, 4.239, 14.201], [0.013, 6.393, 14.196], [-0.001, 2.083, 14.209], [-0.016, 4.176, 15.575], [2.161, 6.346, 15.603], [2.158, 2.01, 15.624], [4.327, 4.181, 15.66], [2.135, 4.204, 17.047], [-0.015, 6.394, 17.107], [-0.02, 2.062, 17.101], [-2.188, 4.217, 17.085], [-0.027, 4.361, 18.486], [2.142, 2.201, 18.48], [2.146, 6.525, 18.504], [4.303, 4.366, 18.5], [-2.169, 4.538, 19.951], [-0.005, 2.38, 19.893], [-0.003, 6.706, 19.895], [2.154, 4.538, 19.906]]}}, {"contact_face": "(100)", "contact_strains_percent": [2.5, 2.5], "area_angstrom2": 93.5, "formula": "Te49V90Zn40", "electron_barrier_eV": 1.28, "hole_barrier_eV": 0.68, "interface_energy_J_per_m2": 0.82, "k_mesh": [4, 4, 1], "largest_force_eV_per_angstrom": 0.078, "relaxation_settled": true, "thickest_mixed_layer_angstrom": 0.0, "contact_atoms": 90, "contact_atoms_over_3.6_angstrom_from_the_semiconductors": 52, "structure_from_the_learned_potential": {"lattice_angstrom": [[4.324, 8.647, 0.0], [-8.647, 4.324, 0.0], [3.466, 2.742, 39.644]], "species": ["V", "V", "V", "V", "V", "V", "V", "V", "V", "V", "V", "V", "V", "V", "V", "V", "V", "V", "V", "V", "V", "V", "V", "V", "V", "V", "V", "V", "V", "V", "Zn", "Te", "Te", "Te", "Te", "Te", "Te", "Te", "Zn", "Zn", "Zn", "Zn", "Te", "Te", "Te", "Te", "Te", "Zn", "Zn", "Zn", "Zn", "Zn", "Te", "Te", "Te", "Te", "Te", "Zn", "Zn", "Zn", "Zn", "Zn", "Te", "Te", "Te", "Te", "Te", "Zn", "Zn", "Zn", "Zn", "Zn", "Te", "Te", "Te", "Te", "Te", "Zn", "Zn", "Zn", "Zn", "Zn", "Te", "Te", "Te", "Te", "Te", "Zn", "Zn", "Zn", "Zn", "Zn", "Te", "Te", "Te", "Te", "Te", "Zn", "Zn", "Zn", "Zn", "Zn", "Te", "Te", "Te", "Te", "Te", "Zn", "Zn", "Zn", "Zn", "Te", "Te", "Te", "Te", "Te", "Te", "Te", "Zn", "V", "V", "V", "V", "V", "V", "V", "V", "V", "V", "V", "V", "V", "V", "V", "V", "V", "V", "V", "V", "V", "V", "V", "V", "V", "V", "V", "V", "V", "V", "V", "V", "V", "V", "V", "V", "V", "V", "V", "V", "V", "V", "V", "V", "V", "V", "V", "V", "V", "V", "V", "V", "V", "V", "V", "V", "V", "V", "V", "V"], "cartesian_positions_angstrom": [[-4.302, 12.88, -17.725], [-4.699, 9.851, -17.686], [1.303, 9.007, -17.643], [0.869, 5.97, -17.646], [0.471, 2.952, -17.634], [-5.534, 3.781, -17.607], [-5.114, 6.842, -17.616], [-1.692, 9.421, -17.584], [-2.524, 3.379, -17.542], [-2.137, 6.406, -17.536], [-6.852, 5.537, -16.246], [2.622, 7.304, -16.244], [-6.439, 8.565, -16.208], [-2.986, 11.144, -16.205], [-1.244, 1.695, -16.17], [-0.404, 7.711, -16.101], [0.037, 10.752, -16.089], [-3.437, 8.128, -16.1], [-0.795, 4.66, -16.083], [-3.84, 5.118, -16.063], [-8.594, 4.302, -15.057], [-4.77, 9.886, -14.899], [0.977, 5.957, -14.874], [1.352, 9.092, -14.838], [-5.672, 3.893, -14.784], [-1.743, 9.481, -14.69], [-5.352, 6.871, -14.69], [0.747, 2.795, -14.657], [-2.485, 3.355, -14.64], [-2.126, 6.393, -14.638], [2.641, 7.23, -13.418], [-0.603, 4.596, -13.18], [-3.58, 8.222, -13.176], [-0.222, 7.691, -13.17], [-3.207, 11.433, -13.18], [-4.014, 5.152, -13.133], [-1.022, 1.412, -13.101], [0.005, 10.762, -13.09], [2.26, 4.565, -13.037], [-6.612, 6.474, -12.145], [-2.256, 10.895, -10.596], [-2.072, 2.042, -10.446], [-6.472, 8.614, -10.165], [2.146, 8.253, -9.934], [-6.494, 4.671, -9.919], [-2.181, 4.473, -9.918], [-2.111, 8.505, -9.896], [-4.372, 8.649, -8.517], [0.07, 4.314, -8.512], [4.268, 8.656, -8.373], [0.018, 8.601, -8.331], [-4.29, 4.391, -8.334], [-0.002, 10.821, -6.889], [-4.332, 6.555, -6.865], [-4.319, 10.785, -6.902], [-0.0, 2.188, -6.894], [0.01, 6.419, -6.868], [2.162, 6.486, -5.35], [-2.162, 2.162, -5.35], [-2.162, 6.486, -5.35], [-2.162, 10.809, -5.35], [-6.486, 6.486, -5.35], [2.162, 8.647, -3.822], [-2.162, 4.324, -3.822], [-2.162, 8.647, -3.822], [-6.486, 4.324, -3.822], [-6.486, 8.647, -3.822], [-4.324, 8.647, -2.293], [0.0, 0.0, -2.293], [0.0, 4.324, -2.293], [0.0, 8.647, -2.293], [-4.324, 4.324, -2.293], [-4.324, 10.809, -0.764], [0.0, 2.162, -0.764], [0.0, 6.486, -0.764], [0.0, 10.809, -0.764], [-4.324, 6.486, -0.764], [-2.162, 6.486, 0.764], [-2.162, 10.809, 0.764], [-6.486, 6.486, 0.764], [2.162, 6.486, 0.764], [-2.162, 2.162, 0.764], [-2.162, 8.647, 2.293], [-6.486, 4.324, 2.293], [-6.486, 8.647, 2.293], [2.162, 8.647, 2.293], [-2.162, 4.324, 2.293], [0.0, 4.324, 3.822], [0.0, 8.647, 3.822], [-4.324, 4.324, 3.822], [-4.324, 8.647, 3.822], [-8.647, 4.324, 3.822], [0.0, 6.486, 5.35], [0.0, 10.809, 5.35], [-4.324, 6.486, 5.35], [-4.324, 10.809, 5.35], [0.0, 2.162, 5.35], [-6.487, 6.553, 6.939], [2.173, 6.425, 6.946], [-2.15, 2.171, 6.841], [-2.167, 6.424, 6.861], [-2.181, 10.84, 6.834], [-6.626, 4.314, 8.379], [2.298, 8.673, 8.366], [-1.767, 4.302, 8.42], [-2.513, 8.634, 8.396], [-6.455, 8.65, 8.616], [-4.203, 4.438, 8.947], [-0.092, 8.513, 9.07], [-4.355, 8.512, 10.604], [1.894, 4.426, 11.534], [0.019, 10.814, 11.566], [-3.604, 5.463, 11.576], [-3.018, 11.116, 11.603], [-6.791, 5.883, 11.648], [-1.238, 1.938, 11.649], [2.558, 7.228, 11.655], [-0.652, 7.604, 11.658], [-0.771, 4.805, 11.895], [-5.549, 3.997, 13.111], [0.064, 0.033, 13.109], [-4.992, 7.225, 13.132], [-4.734, 9.782, 13.163], [1.298, 9.064, 13.169], [-1.757, 9.461, 13.262], [-2.639, 3.516, 13.315], [0.496, 3.137, 13.351], [0.888, 6.046, 13.38], [-2.173, 6.542, 13.532], [-2.99, 11.288, 14.54], [-6.86, 5.684, 14.554], [0.021, 10.843, 14.574], [2.646, 7.371, 14.58], [-1.266, 1.754, 14.581], [-3.896, 5.238, 14.648], [2.209, 4.367, 14.677], [-0.371, 7.822, 14.692], [-0.858, 4.781, 14.723], [-3.409, 8.276, 14.724], [4.355, 8.669, 16.011], [-5.586, 3.954, 16.018], [1.341, 9.116, 16.07], [-4.721, 10.017, 16.089], [-1.661, 9.595, 16.092], [-5.158, 6.953, 16.102], [0.466, 3.029, 16.116], [-2.57, 3.462, 16.123], [0.915, 6.11, 16.165], [-2.113, 6.506, 16.207], [2.213, 4.364, 17.616], [-6.88, 5.65, 17.555], [-2.984, 11.297, 17.554], [-3.417, 8.272, 17.624], [-0.814, 4.778, 17.658], [-1.262, 1.75, 17.591], [2.644, 7.402, 17.594], [-3.86, 5.219, 17.604], [0.042, 10.852, 17.585], [-0.376, 7.84, 17.649], [0.922, 6.106, 19.104], [0.47, 3.067, 19.061], [4.359, 8.689, 19.03], [-4.707, 10.0, 19.051], [-2.104, 6.532, 19.093], [-2.556, 3.494, 19.074], [1.342, 9.125, 19.083], [-5.144, 6.966, 19.044], [-5.579, 3.937, 19.019], [-1.675, 9.569, 19.057], [-0.366, 7.84, 20.572], [-0.812, 4.808, 20.558], [-1.271, 1.78, 20.533], [2.634, 7.406, 20.548], [-3.393, 8.281, 20.498], [-3.83, 5.234, 20.496], [0.054, 10.856, 20.532], [2.203, 4.392, 20.514], [-6.893, 5.666, 20.462], [-2.981, 11.292, 20.485]]}, "structure_relaxed_in_r2scan": {"lattice_angstrom": [[4.324, 8.647, 0.0], [-8.647, 4.324, 0.0], [3.452, 2.718, 39.559]], "species": ["V", "V", "V", "V", "V", "V", "V", "V", "V", "V", "V", "V", "V", "V", "V", "V", "V", "V", "V", "V", "V", "V", "V", "V", "V", "V", "V", "V", "V", "V", "Zn", "Te", "Te", "Te", "Te", "Te", "Te", "Te", "Zn", "Zn", "Zn", "Zn", "Te", "Te", "Te", "Te", "Te", "Zn", "Zn", "Zn", "Zn", "Zn", "Te", "Te", "Te", "Te", "Te", "Zn", "Zn", "Zn", "Zn", "Zn", "Te", "Te", "Te", "Te", "Te", "Zn", "Zn", "Zn", "Zn", "Zn", "Te", "Te", "Te", "Te", "Te", "Zn", "Zn", "Zn", "Zn", "Zn", "Te", "Te", "Te", "Te", "Te", "Zn", "Zn", "Zn", "Zn", "Zn", "Te", "Te", "Te", "Te", "Te", "Zn", "Zn", "Zn", "Zn", "Zn", "Te", "Te", "Te", "Te", "Te", "Zn", "Zn", "Zn", "Zn", "Te", "Te", "Te", "Te", "Te", "Te", "Te", "Zn", "V", "V", "V", "V", "V", "V", "V", "V", "V", "V", "V", "V", "V", "V", "V", "V", "V", "V", "V", "V", "V", "V", "V", "V", "V", "V", "V", "V", "V", "V", "V", "V", "V", "V", "V", "V", "V", "V", "V", "V", "V", "V", "V", "V", "V", "V", "V", "V", "V", "V", "V", "V", "V", "V", "V", "V", "V", "V", "V", "V"], "cartesian_positions_angstrom": [[-4.284, 12.888, -17.679], [-4.686, 9.843, -17.646], [1.306, 9.004, -17.622], [0.867, 5.965, -17.621], [0.469, 2.962, -17.62], [-5.509, 3.799, -17.587], [-5.092, 6.846, -17.601], [-1.687, 9.417, -17.583], [-2.522, 3.383, -17.536], [-2.122, 6.402, -17.542], [-6.846, 5.553, -16.238], [2.625, 7.293, -16.245], [-6.433, 8.557, -16.192], [-2.969, 11.166, -16.201], [-1.23, 1.68, -16.176], [-0.406, 7.708, -16.122], [0.054, 10.746, -16.098], [-3.431, 8.138, -16.118], [-0.79, 4.653, -16.089], [-3.831, 5.112, -16.069], [-8.587, 4.308, -15.027], [-4.779, 9.915, -14.92], [0.973, 5.951, -14.907], [1.36, 9.083, -14.886], [-5.671, 3.884, -14.802], [-1.747, 9.482, -14.758], [-5.337, 6.837, -14.741], [0.708, 2.811, -14.706], [-2.479, 3.368, -14.672], [-2.128, 6.404, -14.68], [2.61, 7.214, -13.396], [-0.603, 4.602, -13.176], [-3.586, 8.224, -13.199], [-0.217, 7.696, -13.178], [-3.202, 11.429, -13.181], [-4.015, 5.154, -13.11], [-1.036, 1.431, -13.104], [0.003, 10.766, -13.141], [2.264, 4.564, -13.056], [-6.628, 6.482, -12.169], [-2.255, 10.886, -10.594], [-2.1, 2.028, -10.468], [-6.478, 8.615, -10.165], [2.131, 8.243, -9.924], [-6.498, 4.674, -9.949], [-2.178, 4.458, -9.899], [-2.114, 8.497, -9.88], [-4.379, 8.649, -8.518], [0.073, 4.304, -8.506], [4.257, 8.656, -8.378], [0.013, 8.603, -8.322], [-4.286, 4.389, -8.335], [-0.005, 10.822, -6.882], [-4.334, 6.551, -6.859], [-4.318, 10.788, -6.899], [-0.001, 2.18, -6.885], [0.009, 6.417, -6.858], [2.162, 6.486, -5.35], [-2.162, 2.162, -5.35], [-2.162, 6.486, -5.35], [-2.162, 10.809, -5.35], [-6.486, 6.486, -5.35], [2.162, 8.647, -3.822], [-2.162, 4.324, -3.822], [-2.162, 8.647, -3.822], [-6.486, 4.324, -3.822], [-6.486, 8.647, -3.822], [-4.324, 8.647, -2.293], [0.0, 0.0, -2.293], [0.0, 4.324, -2.293], [0.0, 8.647, -2.293], [-4.324, 4.324, -2.293], [-4.324, 10.809, -0.764], [0.0, 2.162, -0.764], [0.0, 6.486, -0.764], [0.0, 10.809, -0.764], [-4.324, 6.486, -0.764], [-2.162, 6.486, 0.764], [-2.162, 10.809, 0.764], [-6.486, 6.486, 0.764], [2.162, 6.486, 0.764], [-2.162, 2.162, 0.764], [-2.162, 8.647, 2.293], [-6.486, 4.324, 2.293], [-6.486, 8.647, 2.293], [2.162, 8.647, 2.293], [-2.162, 4.324, 2.293], [0.0, 4.324, 3.822], [0.0, 8.647, 3.822], [-4.324, 4.324, 3.822], [-4.324, 8.647, 3.822], [-8.647, 4.324, 3.822], [0.0, 6.486, 5.35], [0.0, 10.809, 5.35], [-4.324, 6.486, 5.35], [-4.324, 10.809, 5.35], [0.0, 2.162, 5.35], [-6.484, 6.557, 6.944], [2.172, 6.424, 6.951], [-2.153, 2.172, 6.843], [-2.169, 6.418, 6.866], [-2.18, 10.848, 6.841], [-6.615, 4.32, 8.377], [2.3, 8.672, 8.36], [-1.76, 4.299, 8.421], [-2.514, 8.633, 8.431], [-6.462, 8.654, 8.624], [-4.193, 4.415, 8.967], [-0.084, 8.526, 9.087], [-4.369, 8.509, 10.629], [1.891, 4.433, 11.55], [0.015, 10.817, 11.638], [-3.622, 5.454, 11.597], [-3.021, 11.117, 11.6], [-6.797, 5.886, 11.664], [-1.242, 1.95, 11.674], [2.554, 7.23, 11.696], [-0.653, 7.613, 11.681], [-0.757, 4.779, 11.888], [-5.562, 4.011, 13.163], [0.05, 0.038, 13.173], [-5.005, 7.196, 13.192], [-4.705, 9.796, 13.228], [1.295, 9.07, 13.264], [-1.753, 9.468, 13.303], [-2.627, 3.528, 13.384], [0.506, 3.141, 13.398], [0.864, 6.04, 13.415], [-2.18, 6.549, 13.524], [-2.989, 11.299, 14.564], [-6.853, 5.694, 14.578], [0.025, 10.865, 14.6], [2.638, 7.381, 14.614], [-1.259, 1.761, 14.618], [-3.879, 5.252, 14.67], [2.222, 4.378, 14.68], [-0.392, 7.841, 14.706], [-0.841, 4.79, 14.739], [-3.424, 8.283, 14.731], [4.363, 8.682, 16.038], [-5.584, 3.953, 16.032], [1.352, 9.128, 16.094], [-4.715, 10.037, 16.092], [-1.671, 9.62, 16.093], [-5.158, 6.952, 16.109], [0.479, 3.033, 16.107], [-2.56, 3.467, 16.119], [0.932, 6.128, 16.143], [-2.109, 6.524, 16.181], [2.215, 4.376, 17.594], [-6.877, 5.661, 17.526], [-2.981, 11.305, 17.519], [-3.412, 8.276, 17.626], [-0.801, 4.785, 17.647], [-1.263, 1.75, 17.56], [2.653, 7.404, 17.572], [-3.849, 5.221, 17.58], [0.037, 10.854, 17.558], [-0.368, 7.848, 17.639], [0.934, 6.107, 19.088], [0.454, 3.058, 19.032], [4.353, 8.691, 18.988], [-4.71, 10.002, 19.014], [-2.089, 6.518, 19.07], [-2.554, 3.482, 19.043], [1.343, 9.12, 19.056], [-5.152, 6.953, 19.016], [-5.576, 3.938, 18.974], [-1.668, 9.574, 19.022], [-0.365, 7.829, 20.545], [-0.819, 4.795, 20.527], [-1.286, 1.759, 20.501], [2.639, 7.382, 20.512], [-3.39, 8.268, 20.436], [-3.832, 5.217, 20.453], [0.044, 10.843, 20.49], [2.198, 4.371, 20.475], [-6.902, 5.652, 20.41], [-2.98, 11.285, 20.434]]}}, {"contact_face": "(110)", "contact_strains_percent": [2.5, -3.3], "area_angstrom2": 74.8, "formula": "Te37V84Zn31", "electron_barrier_eV": 1.3, "hole_barrier_eV": 0.65, "interface_energy_J_per_m2": 0.78, "k_mesh": [4, 4, 1], "largest_force_eV_per_angstrom": 0.053, "relaxation_settled": true, "thickest_mixed_layer_angstrom": 0.2, "contact_atoms": 84, "contact_atoms_over_3.6_angstrom_from_the_semiconductors": 57, "structure_from_the_learned_potential": {"lattice_angstrom": [[8.647, 0.0, 0.0], [0.0, 8.647, 0.0], [-0.19, -1.323, 41.003]], "species": ["V", "V", "V", "V", "V", "V", "V", "V", "V", "V", "V", "V", "V", "V", "V", "V", "V", "V", "V", "V", "V", "V", "V", "V", "Zn", "Te", "Te", "V", "Te", "Te", "Zn", "Zn", "Te", "Te", "Te", "Te", "Zn", "Zn", "Zn", "Zn", "Te", "Te", "Te", "Te", "Zn", "Zn", "Zn", "Zn", "Te", "Te", "Te", "Te", "Zn", "Zn", "Zn", "Zn", "Te", "Te", "Te", "Te", "Zn", "Zn", "Zn", "Zn", "Te", "Te", "Te", "Te", "Zn", "Zn", "Zn", "Zn", "Te", "Te", "Te", "Te", "Zn", "Zn", "Zn", "Zn", "Te", "Te", "Te", "Te", "Zn", "Zn", "Zn", "Te", "Te", "Te", "Te", "Zn", "V", "V", "V", "V", "V", "V", "Te", "V", "V", "V", "V", "V", "V", "V", "V", "V", "V", "V", "V", "V", "V", "V", "V", "V", "V", "V", "V", "V", "V", "V", "V", "V", "V", "V", "V", "V", "V", "V", "V", "V", "V", "V", "V", "V", "V", "V", "V", "V", "V", "V", "V", "V", "V", "V", "V", "V", "V", "V", "V", "V"], "cartesian_positions_angstrom": [[4.54, 8.562, -17.137], [0.185, 8.556, -17.077], [2.345, 1.399, -17.025], [2.346, 7.071, -17.021], [6.686, 7.082, -16.948], [6.687, 1.381, -16.948], [4.495, 5.654, -16.883], [4.498, 2.808, -16.88], [0.183, 5.652, -16.862], [0.182, 2.804, -16.859], [6.661, 4.227, -16.807], [2.329, 4.228, -16.772], [2.396, 8.575, -15.192], [4.493, 7.255, -15.043], [4.49, 1.239, -15.016], [6.688, 8.56, -15.061], [0.236, 7.228, -14.932], [0.241, 1.224, -14.911], [2.344, 5.719, -14.7], [4.464, 4.235, -14.69], [0.16, 4.234, -14.679], [2.336, 2.765, -14.668], [6.65, 2.757, -14.658], [6.642, 5.716, -14.654], [1.45, 8.442, -12.787], [4.485, 6.093, -12.713], [4.475, 2.393, -12.675], [6.526, 4.226, -12.624], [8.616, 5.986, -12.624], [8.634, 2.464, -12.616], [2.28, 2.406, -10.886], [6.461, 6.376, -10.671], [2.128, 8.613, -10.128], [6.498, 0.157, -10.068], [2.194, 4.701, -9.88], [6.502, 4.013, -9.774], [8.605, 0.008, -8.479], [4.404, 8.627, -8.486], [0.104, 4.324, -8.342], [4.263, 4.316, -8.331], [4.33, 6.518, -6.877], [4.301, 2.113, -6.886], [-0.003, 6.525, -6.881], [0.021, 2.133, -6.876], [6.486, 2.162, -5.35], [6.486, 6.486, -5.35], [2.162, 2.162, -5.35], [2.162, 6.486, -5.35], [6.486, 4.324, -3.822], [6.486, 8.647, -3.822], [2.162, 4.324, -3.822], [2.162, 8.647, -3.822], [0.0, 0.0, -2.293], [0.0, 4.324, -2.293], [4.324, 0.0, -2.293], [4.324, 4.324, -2.293], [0.0, 2.162, -0.764], [0.0, 6.486, -0.764], [4.324, 2.162, -0.764], [4.324, 6.486, -0.764], [2.162, 6.486, 0.764], [2.162, 2.162, 0.764], [6.486, 6.486, 0.764], [6.486, 2.162, 0.764], [2.162, 8.647, 2.293], [2.162, 4.324, 2.293], [6.486, 8.647, 2.293], [6.486, 4.324, 2.293], [4.324, 4.324, 3.822], [4.324, 0.0, 3.822], [8.647, 4.324, 3.822], [8.647, 0.0, 3.822], [4.324, 6.486, 5.35], [4.324, 2.162, 5.35], [8.647, 6.486, 5.35], [8.647, 2.162, 5.35], [6.489, 2.204, 6.878], [6.488, 6.444, 6.878], [2.179, 2.234, 6.878], [2.18, 6.404, 6.878], [6.118, 0.0, 8.251], [2.159, -0.005, 8.334], [6.24, 4.323, 8.439], [2.27, 4.318, 8.625], [8.404, 0.001, 9.225], [8.51, 4.328, 9.533], [2.542, 0.002, 10.954], [4.624, 6.814, 11.114], [4.626, 1.826, 11.117], [8.587, 6.704, 11.175], [8.592, 1.94, 11.176], [3.178, 4.317, 11.278], [4.323, 8.642, 13.136], [2.148, 7.149, 13.155], [2.145, 1.489, 13.158], [8.663, 8.644, 13.171], [6.474, 7.158, 13.221], [6.474, 1.479, 13.227], [6.452, 4.318, 13.365], [4.16, 5.684, 13.455], [4.16, 2.957, 13.461], [0.092, 5.685, 13.585], [0.092, 2.955, 13.588], [2.111, 4.318, 13.676], [6.464, 8.646, 15.288], [2.159, 8.645, 15.314], [4.31, 7.23, 15.387], [4.309, 1.413, 15.393], [8.634, 7.229, 15.394], [8.631, 1.414, 15.4], [2.157, 5.798, 15.578], [2.155, 2.84, 15.585], [6.452, 2.791, 15.601], [6.454, 5.853, 15.596], [4.307, 4.32, 15.623], [8.626, 4.32, 15.687], [2.152, 1.42, 17.606], [6.468, 1.415, 17.618], [4.31, 2.867, 17.669], [2.15, 4.319, 17.723], [8.63, 2.859, 17.683], [6.466, 4.321, 17.686], [4.313, 5.781, 17.654], [2.154, 7.234, 17.588], [8.632, 5.789, 17.669], [6.47, 7.244, 17.602], [4.304, 8.653, 17.546], [8.644, 8.653, 17.539], [2.148, 2.88, 19.817], [6.47, 2.883, 19.82], [4.314, 4.321, 19.818], [2.151, 5.774, 19.771], [8.629, 4.321, 19.822], [6.475, 5.77, 19.778], [4.315, 7.226, 19.737], [2.15, 8.668, 19.727], [8.638, 7.227, 19.739], [6.478, 8.668, 19.716], [4.31, 1.45, 19.774], [8.636, 1.449, 19.775], [2.145, 4.322, 21.959], [6.477, 4.328, 21.963], [4.322, 5.756, 21.87], [2.155, 7.229, 21.833], [8.636, 5.763, 21.887], [6.488, 7.229, 21.853], [4.322, 8.697, 21.855], [2.145, 1.471, 21.943], [8.638, 8.69, 21.871], [6.479, 1.464, 21.948], [4.314, 2.894, 21.994], [8.627, 2.894, 21.997]]}, "structure_relaxed_in_r2scan": {"lattice_angstrom": [[8.647, 0.0, 0.0], [0.0, 8.647, 0.0], [-0.176, -1.304, 40.89]], "species": ["V", "V", "V", "V", "V", "V", "V", "V", "V", "V", "V", "V", "V", "V", "V", "V", "V", "V", "V", "V", "V", "V", "V", "V", "Zn", "Te", "Te", "V", "Te", "Te", "Zn", "Zn", "Te", "Te", "Te", "Te", "Zn", "Zn", "Zn", "Zn", "Te", "Te", "Te", "Te", "Zn", "Zn", "Zn", "Zn", "Te", "Te", "Te", "Te", "Zn", "Zn", "Zn", "Zn", "Te", "Te", "Te", "Te", "Zn", "Zn", "Zn", "Zn", "Te", "Te", "Te", "Te", "Zn", "Zn", "Zn", "Zn", "Te", "Te", "Te", "Te", "Zn", "Zn", "Zn", "Zn", "Te", "Te", "Te", "Te", "Zn", "Zn", "Zn", "Te", "Te", "Te", "Te", "Zn", "V", "V", "V", "V", "V", "V", "Te", "V", "V", "V", "V", "V", "V", "V", "V", "V", "V", "V", "V", "V", "V", "V", "V", "V", "V", "V", "V", "V", "V", "V", "V", "V", "V", "V", "V", "V", "V", "V", "V", "V", "V", "V", "V", "V", "V", "V", "V", "V", "V", "V", "V", "V", "V", "V", "V", "V", "V", "V", "V", "V"], "cartesian_positions_angstrom": [[4.532, 8.568, -17.138], [0.156, 8.56, -17.069], [2.326, 1.438, -17.058], [2.324, 7.059, -17.028], [6.669, 7.079, -16.896], [6.671, 1.374, -16.928], [4.475, 5.646, -16.85], [4.478, 2.825, -16.878], [0.154, 5.642, -16.846], [0.156, 2.813, -16.864], [6.641, 4.222, -16.785], [2.294, 4.225, -16.727], [2.371, 8.587, -15.263], [4.472, 7.277, -15.067], [4.452, 1.247, -15.063], [6.646, 8.569, -14.901], [0.197, 7.269, -14.967], [0.215, 1.206, -14.956], [2.304, 5.732, -14.656], [4.408, 4.249, -14.699], [0.178, 4.242, -14.696], [2.304, 2.775, -14.637], [6.626, 2.776, -14.672], [6.622, 5.721, -14.662], [1.542, 8.448, -12.85], [4.495, 6.114, -12.732], [4.507, 2.39, -12.703], [6.535, 4.255, -12.695], [8.628, 6.026, -12.66], [8.615, 2.438, -12.655], [2.274, 2.413, -10.892], [6.489, 6.351, -10.729], [2.147, 8.607, -10.152], [6.509, 0.135, -10.088], [2.204, 4.699, -9.871], [6.516, 3.996, -9.778], [8.609, 0.0, -8.502], [4.424, 8.618, -8.504], [0.101, 4.318, -8.34], [4.286, 4.307, -8.332], [4.33, 6.515, -6.878], [4.306, 2.101, -6.886], [0.003, 6.523, -6.881], [0.022, 2.121, -6.878], [6.486, 2.162, -5.35], [6.486, 6.486, -5.35], [2.162, 2.162, -5.35], [2.162, 6.486, -5.35], [6.486, 4.324, -3.822], [6.486, 8.647, -3.822], [2.162, 4.324, -3.822], [2.162, 8.647, -3.822], [0.0, 0.0, -2.293], [0.0, 4.324, -2.293], [4.324, 0.0, -2.293], [4.324, 4.324, -2.293], [0.0, 2.162, -0.764], [0.0, 6.486, -0.764], [4.324, 2.162, -0.764], [4.324, 6.486, -0.764], [2.162, 6.486, 0.764], [2.162, 2.162, 0.764], [6.486, 6.486, 0.764], [6.486, 2.162, 0.764], [2.162, 8.647, 2.293], [2.162, 4.324, 2.293], [6.486, 8.647, 2.293], [6.486, 4.324, 2.293], [4.324, 4.324, 3.822], [4.324, 0.0, 3.822], [8.647, 4.324, 3.822], [8.647, 0.0, 3.822], [4.324, 6.486, 5.35], [4.324, 2.162, 5.35], [8.647, 6.486, 5.35], [8.647, 2.162, 5.35], [6.496, 2.199, 6.884], [6.496, 6.444, 6.886], [2.174, 2.226, 6.9], [2.174, 6.417, 6.901], [6.123, -0.002, 8.259], [2.173, -0.002, 8.374], [6.246, 4.32, 8.445], [2.288, 4.319, 8.649], [8.404, -0.002, 9.251], [8.523, 4.321, 9.532], [2.465, -0.01, 11.016], [4.616, 6.812, 11.167], [4.616, 1.813, 11.177], [8.584, 6.703, 11.225], [8.584, 1.929, 11.238], [3.19, 4.313, 11.29], [4.33, 8.633, 13.176], [2.158, 7.153, 13.186], [2.158, 1.468, 13.194], [8.668, 8.635, 13.208], [6.485, 7.192, 13.24], [6.485, 1.43, 13.251], [6.447, 4.308, 13.388], [4.116, 5.655, 13.49], [4.113, 2.969, 13.502], [0.113, 5.67, 13.648], [0.116, 2.955, 13.665], [2.107, 4.31, 13.702], [6.473, 8.646, 15.269], [2.183, 8.65, 15.308], [4.304, 7.237, 15.401], [4.296, 1.397, 15.423], [8.651, 7.239, 15.405], [8.651, 1.401, 15.424], [2.158, 5.796, 15.597], [2.156, 2.841, 15.615], [6.434, 2.777, 15.641], [6.436, 5.846, 15.62], [4.3, 4.316, 15.652], [8.626, 4.32, 15.736], [2.169, 1.416, 17.578], [6.466, 1.415, 17.592], [4.3, 2.869, 17.669], [2.156, 4.329, 17.742], [8.64, 2.85, 17.685], [6.453, 4.323, 17.678], [4.312, 5.786, 17.618], [2.167, 7.246, 17.537], [8.631, 5.809, 17.635], [6.469, 7.254, 17.538], [4.308, 8.654, 17.522], [8.658, 8.659, 17.521], [2.15, 2.899, 19.807], [6.464, 2.894, 19.804], [4.318, 4.338, 19.816], [2.148, 5.776, 19.744], [8.617, 4.335, 19.805], [6.469, 5.782, 19.733], [4.323, 7.224, 19.665], [2.149, 8.66, 19.664], [8.625, 7.217, 19.664], [6.481, 8.671, 19.63], [4.32, 1.452, 19.738], [8.625, 1.465, 19.726], [2.134, 4.33, 21.932], [6.471, 4.332, 21.94], [4.333, 5.759, 21.82], [2.152, 7.236, 21.726], [8.619, 5.759, 21.838], [6.497, 7.24, 21.785], [4.329, 8.716, 21.766], [2.132, 1.494, 21.866], [8.627, 8.707, 21.788], [6.474, 1.474, 21.904], [4.316, 2.904, 21.954], [8.598, 2.904, 21.94]]}}, {"contact_face": "(110)", "contact_strains_percent": [0.2, -1.1], "area_angstrom2": 112.2, "formula": "Te55V126Zn47", "electron_barrier_eV": 1.35, "hole_barrier_eV": 0.61, "interface_energy_J_per_m2": 0.95, "k_mesh": [4, 2, 1], "largest_force_eV_per_angstrom": 0.059, "relaxation_settled": true, "thickest_mixed_layer_angstrom": 0.1, "contact_atoms": 126, "contact_atoms_over_3.6_angstrom_from_the_semiconductors": 86, "structure_from_the_learned_potential": {"lattice_angstrom": [[4.324, 8.647, 0.0], [-8.647, 8.647, 0.0], [1.875, -2.927, 41.138]], "species": ["V", "V", "V", "V", "V", "V", "V", "V", "V", "V", "V", "V", "V", "V", "V", "V", "V", "V", "V", "V", "V", "V", "V", "V", "V", "V", "V", "V", "V", "V", "V", "V", "V", "V", "Te", "V", "Te", "Te", "Te", "Te", "Te", "Te", "Zn", "Zn", "Zn", "Zn", "Zn", "Te", "Zn", "Te", "Te", "Te", "Te", "Te", "Zn", "Zn", "Zn", "Zn", "Zn", "Zn", "Te", "Te", "Te", "Te", "Te", "Te", "Zn", "Zn", "Zn", "Zn", "Zn", "Zn", "Te", "Te", "Te", "Te", "Te", "Te", "Zn", "Zn", "Zn", "Zn", "Zn", "Zn", "Te", "Te", "Te", "Te", "Te", "Te", "Zn", "Zn", "Zn", "Zn", "Zn", "Zn", "Te", "Te", "Te", "Te", "Te", "Te", "Zn", "Zn", "Zn", "Zn", "Zn", "Zn", "Te", "Te", "Te", "Te", "Te", "Te", "Zn", "Zn", "Zn", "Zn", "Zn", "Zn", "Te", "Te", "Te", "Te", "Te", "Te", "Zn", "Zn", "Zn", "Zn", "Zn", "V", "Te", "Te", "Te", "Te", "Te", "Te", "V", "V", "V", "V", "V", "V", "V", "V", "V", "V", "V", "V", "V", "V", "V", "V", "V", "V", "V", "V", "V", "V", "V", "V", "V", "V", "V", "V", "V", "V", "V", "V", "V", "V", "V", "V", "V", "V", "V", "V", "V", "V", "V", "V", "V", "V", "V", "V", "V", "V", "V", "V", "V", "V", "V", "V", "V", "V", "V", "V", "V", "V", "V", "V", "V", "V", "V", "V", "V", "V", "V", "V", "V", "V", "V", "V", "V", "V", "V", "V", "V", "V", "V", "V", "V", "V", "V", "V", "V", "V"], "cartesian_positions_angstrom": [[3.593, 7.683, -17.204], [-5.234, 8.691, -17.089], [1.153, 8.621, -17.081], [-7.646, 9.622, -17.07], [-2.611, 15.392, -17.052], [-1.218, 9.618, -17.014], [-1.464, 1.97, -17.042], [-2.87, 7.664, -16.992], [1.873, 5.719, -17.022], [-0.535, 6.674, -16.965], [-5.99, 11.556, -16.968], [-3.569, 10.629, -16.953], [-4.316, 13.468, -16.964], [0.21, 3.804, -16.918], [-4.547, 5.756, -16.902], [0.462, 11.55, -16.892], [-1.912, 12.53, -16.867], [-2.181, 4.767, -16.831], [-4.744, 15.031, -15.141], [0.684, 10.002, -15.039], [-4.9, 7.341, -14.992], [-7.203, 8.188, -15.06], [1.418, 7.074, -15.012], [-3.189, 9.145, -14.93], [0.794, 2.258, -14.904], [-0.861, 8.155, -14.902], [-5.552, 10.11, -14.91], [-2.299, 14.107, -14.792], [-6.357, 12.97, -14.785], [-1.602, 11.078, -14.74], [-1.816, 3.235, -14.72], [-0.185, 5.133, -14.726], [-2.536, 6.274, -14.716], [-3.94, 12.158, -14.726], [3.192, 9.041, -14.794], [-4.224, 4.34, -14.627], [-4.538, 14.095, -12.786], [0.271, 3.385, -12.675], [0.13, 6.906, -12.692], [0.37, 11.023, -12.665], [-3.96, 10.429, -12.673], [-4.651, 6.263, -12.654], [-2.324, 8.172, -12.621], [-2.039, 12.684, -12.572], [-6.752, 9.428, -12.614], [-2.239, 4.703, -12.49], [2.17, 6.446, -10.597], [-6.613, 8.46, -10.143], [-2.269, 10.692, -10.257], [2.21, 8.893, -10.058], [-2.114, 4.365, -9.895], [-2.167, 13.138, -9.862], [-2.153, 8.237, -9.893], [-6.445, 12.706, -9.829], [-4.509, 8.611, -8.554], [0.002, 0.074, -8.493], [-4.226, 4.366, -8.412], [0.176, 8.624, -8.41], [0.028, 4.322, -8.384], [-4.405, 13.006, -8.258], [-0.002, 2.16, -6.857], [0.019, 6.491, -6.861], [-0.008, 10.813, -6.906], [-4.348, 6.52, -6.883], [-4.316, 10.74, -6.906], [-4.318, 15.213, -6.871], [-6.486, 6.486, -5.35], [-6.486, 10.809, -5.35], [2.162, 6.486, -5.35], [-2.162, 2.162, -5.35], [-2.162, 6.486, -5.35], [-2.162, 10.809, -5.35], [-6.486, 8.647, -3.822], [-6.486, 12.971, -3.822], [2.162, 8.647, -3.822], [-2.162, 4.324, -3.822], [-2.162, 8.647, -3.822], [-2.162, 12.971, -3.822], [-4.324, 4.324, -2.293], [-4.324, 8.647, -2.293], [-4.324, 12.971, -2.293], [4.324, 8.647, -2.293], [0.0, 4.324, -2.293], [0.0, 8.647, -2.293], [-4.324, 6.486, -0.764], [-4.324, 10.809, -0.764], [-4.324, 15.133, -0.764], [0.0, 2.162, -0.764], [0.0, 6.486, -0.764], [0.0, 10.809, -0.764], [-2.162, 2.162, 0.764], [-2.162, 6.486, 0.764], [-2.162, 10.809, 0.764], [-6.486, 6.486, 0.764], [-6.486, 10.809, 0.764], [2.162, 6.486, 0.764], [-2.162, 4.324, 2.293], [-2.162, 8.647, 2.293], [-2.162, 12.971, 2.293], [-6.486, 8.647, 2.293], [-6.486, 12.971, 2.293], [2.162, 8.647, 2.293], [4.324, 8.647, 3.822], [0.0, 4.324, 3.822], [0.0, 8.647, 3.822], [0.0, 12.971, 3.822], [-4.324, 8.647, 3.822], [-4.324, 12.971, 3.822], [0.0, 2.162, 5.35], [0.0, 6.486, 5.35], [0.0, 10.809, 5.35], [-4.324, 6.486, 5.35], [-4.324, 10.809, 5.35], [-4.324, 15.133, 5.35], [-6.466, 6.568, 6.92], [-6.469, 10.83, 6.862], [2.15, 6.406, 6.842], [2.168, 10.721, 6.774], [-2.198, 6.654, 6.909], [-2.222, 10.676, 6.998], [-2.071, 4.274, 8.189], [-6.23, 12.979, 8.362], [1.944, 8.617, 8.368], [-6.169, 8.719, 8.434], [-2.087, 8.629, 8.651], [-2.196, 12.986, 8.554], [0.051, 0.149, 8.996], [0.154, 4.33, 9.489], [0.116, 12.447, 9.551], [-3.294, 8.714, 11.076], [-2.618, 13.334, 11.213], [2.266, 8.639, 11.216], [0.029, 10.169, 11.247], [-0.286, 2.202, 11.259], [-4.906, 11.404, 11.294], [-4.027, 15.886, 11.28], [0.61, 6.416, 11.286], [-3.558, 5.702, 11.359], [2.017, 10.099, 13.268], [2.665, 7.141, 13.263], [0.306, 8.205, 13.311], [0.064, 0.4, 13.32], [-6.885, 10.993, 13.339], [-1.368, 6.218, 13.352], [-4.452, 9.894, 13.38], [-3.751, 7.296, 13.417], [-6.207, 8.05, 13.421], [-2.044, 9.176, 13.452], [-2.88, 11.946, 13.445], [-1.091, 13.836, 13.455], [-5.229, 12.889, 13.479], [-3.024, 4.29, 13.539], [-3.471, 14.679, 13.505], [-0.652, 3.433, 13.586], [1.034, 5.154, 13.579], [-0.474, 11.174, 13.6], [2.354, 8.607, 15.447], [-6.554, 9.534, 15.458], [-1.704, 7.665, 15.483], [-3.894, 16.28, 15.483], [-0.285, 1.856, 15.498], [0.671, 6.709, 15.495], [-4.876, 11.448, 15.514], [-3.397, 5.753, 15.529], [-5.589, 14.383, 15.516], [-0.043, 9.575, 15.518], [-5.811, 6.682, 15.515], [-2.673, 2.82, 15.56], [-4.134, 8.6, 15.542], [-2.466, 10.525, 15.559], [-3.194, 13.377, 15.58], [-1.008, 4.796, 15.604], [1.399, 3.762, 15.594], [-0.769, 12.478, 15.62], [-3.766, 7.166, 17.683], [-4.508, 10.043, 17.686], [-6.904, 10.985, 17.683], [-2.824, 11.961, 17.708], [-5.231, 12.92, 17.7], [1.033, 5.251, 17.703], [-1.36, 6.219, 17.685], [-1.132, 13.901, 17.694], [-3.552, 14.857, 17.683], [2.711, 7.169, 17.661], [0.325, 8.128, 17.665], [-2.085, 9.085, 17.689], [-6.188, 8.124, 17.668], [0.056, 0.43, 17.658], [1.996, 10.037, 17.681], [-0.396, 11.0, 17.714], [-0.648, 3.3, 17.713], [-3.036, 4.289, 17.722], [-4.137, 8.612, 19.838], [-4.871, 11.48, 19.84], [1.38, 3.791, 19.845], [-3.182, 13.411, 19.821], [-5.591, 14.373, 19.827], [0.672, 6.692, 19.836], [-1.72, 7.657, 19.835], [-5.817, 6.696, 19.823], [-3.904, 16.296, 19.826], [2.349, 8.606, 19.846], [-0.041, 9.566, 19.855], [-2.448, 10.527, 19.855], [-6.549, 9.561, 19.844], [-0.297, 1.866, 19.862], [-2.681, 2.828, 19.862], [-0.755, 12.448, 19.835], [-1.008, 4.759, 19.84], [-3.401, 5.733, 19.834], [-4.512, 10.045, 22.006], [-5.253, 12.926, 21.968], [1.002, 5.229, 21.966], [-3.544, 14.863, 21.95], [2.692, 7.169, 21.994], [0.314, 8.148, 22.018], [-2.074, 9.099, 22.027], [-6.178, 8.137, 22.002], [0.051, 0.453, 22.014], [1.994, 10.041, 22.065], [-0.383, 11.004, 22.018], [-2.806, 11.939, 21.933], [-6.924, 10.991, 22.024], [-0.656, 3.301, 22.032], [-3.026, 4.272, 21.975], [-1.109, 13.907, 21.942], [-1.348, 6.219, 21.975], [-3.742, 7.191, 21.966]]}, "structure_relaxed_in_r2scan": {"lattice_angstrom": [[4.324, 8.647, 0.0], [-8.647, 8.647, 0.0], [1.865, -2.916, 41.02]], "species": ["V", "V", "V", "V", "V", "V", "V", "V", "V", "V", "V", "V", "V", "V", "V", "V", "V", "V", "V", "V", "V", "V", "V", "V", "V", "V", "V", "V", "V", "V", "V", "V", "V", "V", "Te", "V", "Te", "Te", "Te", "Te", "Te", "Te", "Zn", "Zn", "Zn", "Zn", "Zn", "Te", "Zn", "Te", "Te", "Te", "Te", "Te", "Zn", "Zn", "Zn", "Zn", "Zn", "Zn", "Te", "Te", "Te", "Te", "Te", "Te", "Zn", "Zn", "Zn", "Zn", "Zn", "Zn", "Te", "Te", "Te", "Te", "Te", "Te", "Zn", "Zn", "Zn", "Zn", "Zn", "Zn", "Te", "Te", "Te", "Te", "Te", "Te", "Zn", "Zn", "Zn", "Zn", "Zn", "Zn", "Te", "Te", "Te", "Te", "Te", "Te", "Zn", "Zn", "Zn", "Zn", "Zn", "Zn", "Te", "Te", "Te", "Te", "Te", "Te", "Zn", "Zn", "Zn", "Zn", "Zn", "Zn", "Te", "Te", "Te", "Te", "Te", "Te", "Zn", "Zn", "Zn", "Zn", "Zn", "V", "Te", "Te", "Te", "Te", "Te", "Te", "V", "V", "V", "V", "V", "V", "V", "V", "V", "V", "V", "V", "V", "V", "V", "V", "V", "V", "V", "V", "V", "V", "V", "V", "V", "V", "V", "V", "V", "V", "V", "V", "V", "V", "V", "V", "V", "V", "V", "V", "V", "V", "V", "V", "V", "V", "V", "V", "V", "V", "V", "V", "V", "V", "V", "V", "V", "V", "V", "V", "V", "V", "V", "V", "V", "V", "V", "V", "V", "V", "V", "V", "V", "V", "V", "V", "V", "V", "V", "V", "V", "V", "V", "V", "V", "V", "V", "V", "V", "V"], "cartesian_positions_angstrom": [[3.604, 7.705, -17.236], [-5.23, 8.692, -17.074], [1.159, 8.596, -17.072], [-7.606, 9.612, -17.102], [-2.582, 15.37, -17.036], [-1.226, 9.616, -17.019], [-1.445, 1.971, -17.052], [-2.884, 7.663, -16.986], [1.869, 5.694, -17.006], [-0.544, 6.68, -16.957], [-5.97, 11.548, -16.976], [-3.549, 10.642, -16.976], [-4.3, 13.459, -16.98], [0.226, 3.802, -16.945], [-4.533, 5.762, -16.874], [0.478, 11.548, -16.902], [-1.876, 12.535, -16.862], [-2.16, 4.766, -16.812], [-4.733, 15.018, -15.262], [0.646, 9.988, -15.076], [-4.903, 7.372, -14.937], [-7.211, 8.257, -15.04], [1.404, 7.051, -15.057], [-3.208, 9.188, -14.968], [0.787, 2.233, -14.983], [-0.908, 8.167, -14.92], [-5.59, 10.123, -14.918], [-2.274, 14.128, -14.79], [-6.383, 12.949, -14.766], [-1.605, 11.093, -14.744], [-1.838, 3.264, -14.719], [-0.184, 5.118, -14.756], [-2.525, 6.282, -14.687], [-3.942, 12.192, -14.781], [3.147, 9.043, -14.795], [-4.211, 4.347, -14.657], [-4.561, 14.135, -12.862], [0.317, 3.356, -12.73], [-0.02, 6.893, -12.734], [0.409, 11.028, -12.702], [-3.986, 10.492, -12.685], [-4.597, 6.233, -12.624], [-2.424, 8.226, -12.637], [-2.03, 12.667, -12.602], [-6.674, 9.327, -12.62], [-2.182, 4.691, -12.492], [2.256, 6.429, -10.547], [-6.607, 8.438, -10.133], [-2.264, 10.712, -10.159], [2.207, 8.881, -10.063], [-2.1, 4.385, -9.889], [-2.178, 13.164, -9.874], [-2.172, 8.256, -9.901], [-6.44, 12.686, -9.821], [-4.511, 8.61, -8.539], [-0.003, 0.078, -8.494], [-4.23, 4.369, -8.427], [0.181, 8.615, -8.404], [0.036, 4.322, -8.383], [-4.406, 13.007, -8.247], [-0.002, 2.159, -6.855], [0.018, 6.488, -6.857], [-0.007, 10.815, -6.912], [-4.347, 6.514, -6.878], [-4.317, 10.744, -6.895], [-4.316, 15.218, -6.866], [-6.486, 6.486, -5.35], [-6.486, 10.809, -5.35], [2.162, 6.486, -5.35], [-2.162, 2.162, -5.35], [-2.162, 6.486, -5.35], [-2.162, 10.809, -5.35], [-6.486, 8.647, -3.822], [-6.486, 12.971, -3.822], [2.162, 8.647, -3.822], [-2.162, 4.324, -3.822], [-2.162, 8.647, -3.822], [-2.162, 12.971, -3.822], [-4.324, 4.324, -2.293], [-4.324, 8.647, -2.293], [-4.324, 12.971, -2.293], [4.324, 8.647, -2.293], [0.0, 4.324, -2.293], [0.0, 8.647, -2.293], [-4.324, 6.486, -0.764], [-4.324, 10.809, -0.764], [-4.324, 15.133, -0.764], [0.0, 2.162, -0.764], [0.0, 6.486, -0.764], [0.0, 10.809, -0.764], [-2.162, 2.162, 0.764], [-2.162, 6.486, 0.764], [-2.162, 10.809, 0.764], [-6.486, 6.486, 0.764], [-6.486, 10.809, 0.764], [2.162, 6.486, 0.764], [-2.162, 4.324, 2.293], [-2.162, 8.647, 2.293], [-2.162, 12.971, 2.293], [-6.486, 8.647, 2.293], [-6.486, 12.971, 2.293], [2.162, 8.647, 2.293], [4.324, 8.647, 3.822], [0.0, 4.324, 3.822], [0.0, 8.647, 3.822], [0.0, 12.971, 3.822], [-4.324, 8.647, 3.822], [-4.324, 12.971, 3.822], [0.0, 2.162, 5.35], [0.0, 6.486, 5.35], [0.0, 10.809, 5.35], [-4.324, 6.486, 5.35], [-4.324, 10.809, 5.35], [-4.324, 15.133, 5.35], [-6.472, 6.584, 6.919], [-6.476, 10.835, 6.865], [2.149, 6.427, 6.857], [2.171, 10.707, 6.792], [-2.196, 6.654, 6.93], [-2.227, 10.684, 7.022], [-2.048, 4.278, 8.215], [-6.226, 12.98, 8.364], [1.931, 8.621, 8.402], [-6.198, 8.724, 8.434], [-2.117, 8.637, 8.684], [-2.185, 12.989, 8.578], [0.034, 0.16, 9.05], [0.177, 4.325, 9.543], [0.134, 12.451, 9.574], [-3.303, 8.694, 11.143], [-2.704, 13.299, 11.218], [2.269, 8.652, 11.33], [0.088, 10.228, 11.297], [-0.288, 2.19, 11.316], [-4.891, 11.322, 11.305], [-4.035, 15.854, 11.319], [0.626, 6.438, 11.327], [-3.598, 5.775, 11.364], [2.035, 10.114, 13.319], [2.658, 7.138, 13.314], [0.307, 8.226, 13.358], [0.106, 0.387, 13.371], [-6.88, 10.981, 13.349], [-1.388, 6.238, 13.34], [-4.452, 9.879, 13.456], [-3.75, 7.293, 13.489], [-6.205, 8.051, 13.443], [-2.066, 9.162, 13.548], [-2.896, 11.949, 13.437], [-1.121, 13.783, 13.434], [-5.239, 12.89, 13.443], [-3.014, 4.295, 13.502], [-3.465, 14.672, 13.563], [-0.625, 3.431, 13.638], [1.017, 5.167, 13.624], [-0.482, 11.185, 13.654], [2.366, 8.608, 15.481], [-6.556, 9.524, 15.46], [-1.696, 7.681, 15.485], [-3.889, 16.279, 15.518], [-0.276, 1.852, 15.52], [0.682, 6.718, 15.508], [-4.883, 11.455, 15.536], [-3.39, 5.75, 15.538], [-5.58, 14.39, 15.496], [-0.025, 9.587, 15.555], [-5.801, 6.685, 15.494], [-2.668, 2.824, 15.544], [-4.133, 8.604, 15.574], [-2.466, 10.51, 15.586], [-3.198, 13.37, 15.576], [-1.02, 4.811, 15.591], [1.414, 3.759, 15.596], [-0.767, 12.49, 15.616], [-3.76, 7.171, 17.636], [-4.516, 10.052, 17.668], [-6.913, 10.991, 17.66], [-2.835, 11.978, 17.669], [-5.248, 12.923, 17.657], [1.041, 5.24, 17.659], [-1.337, 6.228, 17.624], [-1.116, 13.905, 17.622], [-3.546, 14.846, 17.635], [2.727, 7.176, 17.622], [0.331, 8.131, 17.657], [-2.083, 9.088, 17.675], [-6.181, 8.121, 17.636], [0.068, 0.422, 17.646], [2.008, 10.021, 17.644], [-0.382, 11.02, 17.68], [-0.638, 3.305, 17.688], [-3.007, 4.301, 17.679], [-4.135, 8.615, 19.792], [-4.884, 11.493, 19.79], [1.378, 3.797, 19.802], [-3.177, 13.408, 19.744], [-5.594, 14.367, 19.774], [0.682, 6.693, 19.752], [-1.711, 7.672, 19.76], [-5.799, 6.689, 19.753], [-3.889, 16.266, 19.763], [2.36, 8.594, 19.79], [-0.026, 9.589, 19.816], [-2.446, 10.552, 19.813], [-6.543, 9.547, 19.798], [-0.289, 1.854, 19.832], [-2.66, 2.834, 19.817], [-0.73, 12.459, 19.764], [-1.002, 4.756, 19.778], [-3.382, 5.746, 19.754], [-4.518, 10.064, 21.942], [-5.269, 12.915, 21.885], [0.975, 5.24, 21.878], [-3.533, 14.852, 21.852], [2.696, 7.164, 21.92], [0.332, 8.16, 21.932], [-2.059, 9.126, 21.954], [-6.163, 8.144, 21.914], [0.06, 0.452, 21.947], [2.002, 10.037, 21.995], [-0.357, 11.0, 21.942], [-2.796, 11.927, 21.839], [-6.92, 11.001, 21.969], [-0.661, 3.291, 21.985], [-3.02, 4.284, 21.916], [-1.077, 13.885, 21.863], [-1.336, 6.225, 21.897], [-3.7, 7.202, 21.856]]}}], "notes_on_the_results": {"notes": ["in cells 1, 2, 3 and 4 the two interfaces together are rich in the semiconductor's anions, as the search could choose among a face's endings and add atoms; a real contact with fewer to draw on could have another barrier", "the search could add or remove atoms at the chemical potentials given, as if from a reservoir, and the interface energy includes what that gained; had the two crystals been their only source, with pure elements left over, the same cells would give 1.17 J/m², or less if those elements reacted in turn", "the calculated gap is 0.2 to 0.4 eV narrower than the measured one"]}, "run_times": ["structure search with the learned potential PET-MAD, 7 runs (70 to 228 atoms): 389 to 900 s each on 16 vCPUs (AMD EPYC, Intel Xeon).", "r²SCAN relaxation in our DFT code, 2 runs (70 to 152 atoms): 139 to 364 s each on 16 vCPUs (AMD EPYC, Intel Xeon).", "r²SCAN single point in our DFT code (70 atoms): 821 s on 16 vCPUs (Intel Xeon).", "r²SCAN relaxation in our DFT code, 2 runs (179 to 228 atoms): 522 to 1,132 s each on 60 vCPUs (AMD EPYC).", "r²SCAN single point in our DFT code, 3 runs (152 to 228 atoms): 125 to 441 s each on 60 vCPUs (AMD EPYC, Intel Xeon)."]}